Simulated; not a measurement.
{"formula": "SrNiCu2Ga4", "space_group": "R-3m", "property": "Bader charges", "method": {"name": "r²SCAN, with Bader's analysis of the density", "program": "our DFT code", "known_error": "In our tests on over 100 crystals, our DFT code's and VASP's mean charges of an element differed by 0.01 e in the median, and by about 0.3 e at most, in perchlorates, where our DFT code's match a calculation with all the electrons."}, "notes": ["Sites are numbered by element in the order of the structure's list, and are given only where an element's atoms differ by 0.05 e or more.", "A Bader charge is not an oxidation state: in a salt it's usually smaller, and in an alloy it also counts how the atoms share the space.", "Our own script averages the atoms' charges, and gives any maximum of the density on a bond between two like atoms of a non-metal or metalloid to those atoms.", "Electrons between the atoms, as in an electride, count as an atom's unless the density has a maximum there."], "structure": {"cell": {"a": 4.114, "c": 28.083}, "sites": [["Sr", "3a", 0, 0, 0], ["Ni", "3b", 0, 0, 0.5], ["Cu", "6c", 0, 0, 0.2267], ["Ga", "6c", 0, 0, 0.1335], ["Ga", "6c", 0, 0, 0.4102]], "relaxed_in": "r²SCAN", "starting_structure": "a calculated one from the Alexandria database"}, "values": {"mean_charges_e": {"Sr": 1.35, "Ni": -0.33, "Cu": -0.33, "Ga": -0.09}, "charges_of_unlike_sites_e": {"Ga1": 0.2, "Ga2": -0.38}, "mean_basin_volumes_Å3": {"Sr": 20.5, "Ni": 12.7, "Cu": 15.2, "Ga": 18.4}}, "ground_state": {"method": "r²SCAN", "program": "our DFT code", "energy_above_hull_meV_per_atom": 91, "magnetic_order": "none"}, "run_times": {"this_property": ["Our DFT code, r²SCAN single point with Bader charges (8 atoms, 722 k-points): 27 s on 4 vCPUs (AMD EPYC)."]}}